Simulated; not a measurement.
{"formula": "K2GeF6", "space_group": "P-3m1", "property": "large polarons", "method": {"name": "r²SCAN, by Fröhlich's model and Feynman's solution of it, from the band masses, the Born charges and the vibrations at Γ", "program": "dft", "known_error": "In our tests on six simple semiconductors and halides, the electrons' coupling lay within 20% of the value that follows from measurements in five (listed by Devreese, arXiv:cond-mat/0004497) and was half of it in CuCl (whose measured phonon we took from memory), and holes, edges of d or f bands and compounds of Pb, Bi or Po weren't tested."}, "notes": ["Masses are in electron masses, at the polar phonons' energy from each band edge, and α is the Fröhlich coupling. The model leaves out short-range forces, which can trap a carrier whatever its α.", "Here k is in the reciprocal vectors of the cell that is given.", "The remaining notes are on the crystal's structure and ground state.", "The gap of a halide in r²SCAN is typically 25 to 35% too narrow, by our tests."], "values": {"electron_frohlich_coupling": 5.44, "electron_polaron_binding_meV": 215, "electron_polaron_mass_m_e": 3.2, "hole_frohlich_coupling": null, "hole_polaron_binding_meV": null, "hole_polaron_mass_m_e": null, "mean_longitudinal_polar_phonon_meV": 37}, "structure": {"cell": {"a": 5.61, "c": 4.614}, "sites": [["K", "2d", "1/3", "2/3", 0.2991], ["Ge", "1a", 0, 0, 0], ["F", "6i", 0.1539, 0.8461, 0.7805]], "relaxed_in": "r²SCAN", "starting_structure": "a measured one from the Crystallography Open Database"}, "ground_state": {"method": "r²SCAN", "program": "dft", "energy_above_hull_meV_per_atom": 0, "magnetic_order": "none"}, "notes_on_the_results": {"notes": ["ε∞ is 2.03 and ε₀ is 6.28, and 1/ε∞ − 1/ε₀, as a mean over directions, is 0.333. The longitudinal polar modes that screen most lie between 20 and 80 meV. One mean stands for them only roughly.", "Electrons, at Γ: the conductivity mass is 0.66, and α uses ⟨√m⟩² = 0.66. Summed over the polar modes, α is 5.44, and with a mean phonon of 37 meV the length √(ħ/2mω) is 12.6 Å. The polaron is bound by 215 meV, and its mass is 3.2.", "Holes, at a point near k = (0, 0.14, 0.3): the conductivity mass is 13, and α uses ⟨√m⟩² = 16. Summed over the polar modes, α is 26.60, and with a mean phonon of 37 meV the length √(ħ/2mω) is 2.5 Å. The polaron is bound by 2860 meV, and its mass is 130000. By direction and band, the masses run from about 9.2 to 37 or more, so one mass stands for them only roughly. The polaron's binding and mass are unsure, since so strongly coupled a carrier may well trap itself and hop, which a large polaron's model doesn't describe. Many carriers would lie further from the edge than the band was followed, so the conductivity mass and the polaron's mass are rough. None of these numbers for the holes counts as a value, since in r²SCAN another valley, or a flat stretch of the band, lies within 0.05 eV of their edge, and the model leaves that out.", "Each band within 0.12 eV of an edge is calculated out to 0.4 Å⁻¹ from it, and interpolated smoothly between the calculated directions. The conductivity mass is from the carriers' mean squared speed in those bands, by Boltzmann's weights. Their kT is set to two fifths of the phonons' energy, so that a parabolic band's current would be carried at that energy.", "For the coupling and the range of masses, a band is taken as a parabola in each direction, which understates α and the polaron's mass where it flattens further out. Where it doesn't reach the phonons' energy, the parabola is fitted where it comes nearest to that, and is rough. In the coupling, a split-off band counts by its Boltzmann factor at 300 K, or is left out if it's over 0.04 eV away and flat in some direction. A polaron's mass is the conductivity mass times the factor that Feynman's whole solution gives for the ellipsoid that best fits its band."]}, "run_times": {"this_property": ["r²SCAN DFPT Γ-point phonons, permittivity and Born charges with their ground state (9 atoms, 80 k-points, further k-points of its own for the field's response): 13 s on 16 vCPUs (AMD EPYC).", "r²SCAN single point with band energies, 5 runs (9 atoms, 80 k-points): from 5 s (bands at 1 k-point) to 15 s (bands at 204 k-points) on 4 vCPUs (Intel Xeon), summing to 40 s.", "Together these used 6.1 vCPU-minutes."]}}